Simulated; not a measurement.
{"formula": "Ca3In2As4", "space_group": "Pnnm", "property": "self-trapping of a carrier as a small polaron", "of": {"carrier": "hole"}, "method": {"name": "r²SCAN+rVV10 supercell at one k-point, searched from several distortions in PBEsol, with the carrier's self-interaction avoided by taking its energy from an orbital of the distorted, neutral cell and its forces from a run with a twentieth of it", "program": "VASP 6.6.1, with our DFT code for the permittivities", "known_error": "In 34 cases in oxides and halides, of which only three were free holes, it agreed with measurement on whether a carrier traps itself."}, "notes": ["A starting distortion around a single atom was calculated for As, and for no other element.", "Only a few of the crystal's bonds and sites were distorted, so a trap elsewhere isn't ruled out."], "caution": "The crystal's structure or ground state is in some doubt; see the notes after the results.", "values": {"trapping_energy_eV": 0.0}, "structure": {"cell": {"a": 6.606, "b": 16.095, "c": 4.314}, "sites": [["Ca", "2a", 0, 0, 0], ["Ca", "4g", 0.2779, 0.1954, 0], ["In", "4g", 0.14, 0.4117, 0], ["As", "4g", 0.2289, 0.827, 0], ["As", "4g", 0.2576, 0.5708, 0]], "relaxed_in": "r²SCAN+rVV10", "starting_structure": "a calculated one from the Materials Project"}, "ground_state": {"method": "r²SCAN+rVV10", "program": "our DFT code", "energy_above_hull_meV_per_atom": 0, "magnetic_order": "none"}, "notes_on_the_results": {"notes": ["The supercell has 72 atoms, and its images lie 10.9 Å apart. In that cell, at one mean-value k-point, away from Γ, VASP relaxed two starting distortions with PBEsol, in which none bound the hole, and then the likeliest of them with r²SCAN+rVV10. In r²SCAN+rVV10, at that k-point, the undistorted cell's highest filled orbital is 83% on As, 10% on In and 6% on Ca, counting only what lies within spheres about the atoms.", "No self-trapped hole was found. From the likeliest starting structure it spread too far to count as localised in both functionals, even when the forces that it exerts on the atoms were artificially increased. So the trapping energy is given as 0. A large polaron, wider than the cell, isn't ruled out.", "The remaining notes are on the crystal's structure and ground state.", "Learned potentials relaxed some other structures of this formula and put them higher, and DFT didn't calculate them, so one may still be lower.", "At its size, the gap in r²SCAN+rVV10 is typically 20 to 40% too narrow, by our tests, and can be under half the real one."]}, "run_times": {"this_property": ["Our DFT code, r²SCAN single point, 2 runs (18 atoms): 15 s (24 k-points) and 22 s (84 k-points) on 4 vCPUs (AMD EPYC).", "Our DFT code, r²SCAN single point with band energies (18 atoms, 48 k-points, bands at 90 k-points): 24 s on 16 vCPUs (AMD EPYC).", "Our DFT code, r²SCAN single point with band energies (18 atoms, 48 k-points, bands at 4 k-points): 20 s on 4 vCPUs (AMD EPYC).", "Our DFT code, r²SCAN DFPT Γ-point phonons, permittivity and Born charges with their ground state (18 atoms, 84 k-points, further k-points of its own for the field's response): 8.8 min on 16 vCPUs (Intel Xeon).", "pydefect, finite-size charge corrections: 4 s on 4 vCPUs (AMD EPYC)."]}}